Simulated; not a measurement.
{"formula": "Y2B3C2", "space_group": "Cmmm", "property": "core-level shift in X-ray photoemission", "of": {"line": "Y 3d", "reference": "yttrium, in space group 194"}, "method": {"name": "r²SCAN without spin–orbit coupling, with a core electron lifted to the Fermi level on one atom in a supercell of 63 atoms, and the valence electrons relaxed (ΔSCF). Our own script subtracts the reference crystal's result", "program": "VASP 6.6.1", "known_error": "In our tests on 43 lines of metals it missed the measured shifts by 0.3 eV on average, and Pd's and Pt's in intermetallics were about 0.6 too high."}, "notes": ["A positive shift is a higher binding energy than the reference's. The initial-state part is from the level's depth in the ground state, and the screening part is positive where the hole is screened less well than in the reference. Satellites, vibrations and surfaces are left out.", "The level's depth is from the crystal's own cell, and the screening part from two runs of the supercell with the same settings, with the hole and without. There the hole's atom is a species of its own, and the others may have softer PAW files.", "The reference was calculated at its measured structure."], "values": {"binding_energy_from_the_fermi_level_eV": 155.4, "binding_energy_shift_eV": -0.4, "initial_state_part_eV": -0.88, "screening_part_eV": 0.47, "counted_from": "the Fermi level", "reference_counted_from": "the Fermi level"}, "structure": {"cell": {"a": 3.395, "b": 13.7, "c": 3.643}, "sites": [["Y", "4i", 0, 0.1361, 0], ["B", "2c", 0.5, 0, 0.5], ["B", "4j", 0, 0.2829, 0.5], ["C", "4j", 0, 0.3953, 0.5]], "relaxed_in": "r²SCAN", "starting_structure": "a measured one from the Crystallography Open Database"}, "ground_state": {"method": "r²SCAN", "program": "our DFT code", "energy_above_hull_meV_per_atom": 3, "magnetic_order": "none"}, "run_times": {"this_property": ["VASP, r²SCAN ground state with its core levels, 2 runs: 54 s (2 atoms, 3,888 k-points) and 1.9 min (7 atoms, 1,050 k-points) on 16 vCPUs.", "VASP, r²SCAN ΔSCF core-level binding energy from a ground state and a core-hole run, 2 runs: 9.4 min (36 atoms, 3×3×3 k-mesh) and 10 min (63 atoms, 36 k-points) on 16 vCPUs (AMD EPYC).", "Together these used 6.0 vCPU-hours.", "Its runs, timed or not, include those on its reference."]}}